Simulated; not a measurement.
{"formula": "Cu2Ti3P6TeO24", "space_group": "R3", "property": "refractive index and optical absorption", "method": {"name": "r²SCAN by independent particles, moved to HSE06's gap, without excitons, local fields, phonons or spin–orbit coupling", "program": "dft", "known_error": "In our tests on 54 crystals with direct gaps over 1.2 eV, it missed the refractive index measured below the gap by 3% on average, while Abbe numbers were about a quarter too high, and absorption near the edge was often only half the measured."}, "notes": ["The onsets share the error of HSE06's gap. In our tests on 25 oxides of early transition metals to which it gave 2 to 4 eV, HSE06 missed the measured gap, mostly an edge of absorption, by 0.4 eV on average, and was usually too wide.", "The remaining notes are on the crystal's structure and ground state.", "r²SCAN binds monovalent Cu in oxides too weakly against divalent Cu and the metal, by about 0.1 eV for each Cu atom in our test against measurement. So it makes Cu₂O unstable against CuO and Cu, though the real one is stable.", "r²SCAN puts Cu's and Ag's filled d levels too high, so such a compound's gap is typically 0.8 to 1.5 eV too narrow, and can close."], "caution": "Some of these results are doubtful; see the notes after them.", "values": {"refractive_index_at_long_wavelengths": 1.95, "electronic_permittivity": 3.81, "refractive_index_at_589_nm": 2.36, "refractive_index_at_589_nm_by_polarisation": {"across c": 2.19, "along c": 2.67}, "birefringence_at_long_wavelengths": 0.171, "birefringence_at_589_nm": 0.484, "abbe_number": null, "onset_of_direct_absorption_at_1_per_μm_eV": 2.13, "onset_above_band_gap_eV": 0.01, "onset_of_direct_absorption_at_10_per_μm_eV": 2.35, "direct_absorption_at_589_nm_per_μm": 0, "efficiency_of_an_ideal_solar_cell_0.5_μm_thick_by_direct_absorption_percent": 18.9}, "structure": {"cell": {"a": 8.662, "c": 21.148}, "sites": [["Cu", "3a", 0, 0, 0.0009], ["Cu", "3a", 0, 0, 0.4949], ["Ti", "3a", 0, 0, 0.1374], ["Ti", "3a", 0, 0, 0.3528], ["Ti", "3a", 0, 0, 0.6378], ["P", "9b", 0.0011, 0.2981, 0.7442], ["P", "9b", 0.0112, 0.72, 0.2465], ["Te", "3a", 0, 0, 0.8547], ["O", "9b", 0.0093, 0.816, 0.1858], ["O", "9b", 0.0032, 0.1871, 0.6882], ["O", "9b", 0.0287, 0.8332, 0.3038], ["O", "9b", -0.0029, 0.1765, 0.4097], ["O", "9b", 0.0363, 0.8297, 0.9221], ["O", "9b", 0.1331, 0.446, 0.4735], ["O", "9b", 0.1771, 0.4769, 0.7433], ["O", "9b", 0.1705, 0.6879, 0.2431]], "relaxed_in": "r²SCAN", "starting_structure": "a calculated one from the Materials Project"}, "ground_state": {"method": "r²SCAN", "program": "dft", "energy_above_hull_meV_per_atom": 62, "magnetic_order": "none"}, "notes_on_the_results": {"notes": ["Every transition is moved up by 1.44 eV, which makes the least direct gap 2.13 eV, as in HSE06. That is also its band gap, to within 0.02 eV.", "The transition across r²SCAN's least direct gap, at Γ, is forbidden or nearly so: its Kane energy 2|p|²/m is under 0.01 eV. No transition at that point up to 3.0 eV higher has a mean Kane energy of 1 eV.", "Up to 9 eV, the mean ε₂, smoothed by 0.1 eV, has 6 peaks, of which the lowest in energy and the most prominent are 1.7 at 2.4 eV, 2.5 at 2.9 eV, 1.3 at 4.5 eV and 4.0 at 6.0 eV.", "The mean index doesn't rise from 656 nm to 486, where it is 2.12 and 1.91, so it has no Abbe number.", "Sunlight (AM1.5G) offers 12.0 mA/cm² above the band gap of 2.12 eV, of which a film 500 nm thick on a mirror, with no reflection at its front, absorbs 11.3. With only the radiative loss of a perfect absorber with that gap, a film's efficiency would be 18.9%. That is as uncertain as the absorption near the edge.", "The shift exceeds the gap that it corrects, so the strength of the absorption near the edge is uncertain. If p, d or f levels of Te form a band edge, spin–orbit coupling mixes them, which can brighten a weak or forbidden transition, though not one that parity forbids."]}, "run_times": {"this_property": ["HSE06 single point with band energies (36 atoms, 50 k-points, bands at 2 k-points): 2.0 min on 16 vCPUs (AMD EPYC).", "r²SCAN single point with independent-particle optics (36 atoms, 4×4×4 k-mesh, 248 bands, k·p interpolation between the k-points): 26 s on 16 vCPUs (AMD EPYC).", "r²SCAN single point with independent-particle optics (36 atoms, 4×4×4 k-mesh, 1 k-point for the optics, 61 empty bands): 20 s on 16 vCPUs (AMD EPYC).", "Together these used 44 vCPU-minutes."]}}